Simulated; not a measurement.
{"property": "hyperfine couplings of a paramagnetic defect, as ESR and ENDOR would see them", "host": "rutile SnO₂", "formula": "SnO2", "defect": "N on a site of O next to a vacancy of O", "symbol": "N_O–v_O", "charge": 2, "spin_S": "1/2", "method": "Every coupling is calculated by DFT, and not measured, in the plane-wave PAW program VASP 6.6.1 (a patched build), with the tensors as in Szász, Hornos, Marsman and Gali (Phys. Rev. B 88, 075202). Each is under its method's name: the screened hybrid HSE06; DD-PBE0, an unscreened hybrid with a share of 1/ε∞ = 0.243 of exact exchange (with ε∞ from r²SCAN in our DFT code); the meta-GGA r²SCAN; or the GGA PBEsol. With less exact exchange a trapped carrier tends to spread further. The cell has 120 sites, on r²SCAN's lattice from our DFT code, with the Γ point alone, a cutoff of 400 eV and the PAW files N, O and Sn_d_GW. The starting structure and the spin came from an earlier search over sites, shapes and spins, in r²SCAN and HSE06 in our DFT code. HSE06 relaxed it at that spin, aiming at forces under 0.05 eV/Å. Each method was then made self-consistent at that one structure and spin, from HSE06's orbitals. The contact term includes VASP's perturbative term for the core's polarisation at N and O, which VASP finds with a GGA's potential in every method. It leaves out the frozen core's polarisation at Sn. The calculation is scalar-relativistic, with no spin–orbit coupling, and so has no g shift and no orbital term. It has no vibrations either. Nuclear spins, moments and abundances are from EasySpin's table, after Stone (IAEA INDC(NDS)-0658 and 0650).", "lab_check": "For nuclei other than transition-metal guests' own, the method passed its check against 73 measured couplings of 45 centres: HSE06's median error in a coupling's size was 7%, with 65 within 30%. DD-PBE0's was 7%, r²SCAN's 10% and PBEsol's 19%. HSE06's median error in 16 measured quadrupole couplings' sizes was 8%, and 58 of 71 centres had the point group of their source's model. Signs weren't checked, and many of the measured values were read from abstracts or from others' tables. Another 8 measured centres have no finished calculation.", "known_error": "In tests in HSE06 on a few centres, the largest coupling of the atom with the most spin changed by up to 7% in a cell twice as large (5 centres, in SiC, AlN, Si₃N₄ and HfO₂), by up to 3% with a higher cutoff and finer grids (9 centres), and by under 1% when relaxed further (10). In the first two of those tests, weaker couplings changed by up to 11% and 6%. All of those were at the Γ point. For five more centres in smaller cells of InGaZnO₄, In₂O₃ and ZnO, three of them at a mean-value point, the higher cutoff and finer grids changed none by over 4%. In narrower gaps the spin reaches further, and the errors are larger: for Se⁺ in Si, in PBEsol, 512 sites on a mesh changed the nearest Si's coupling by about 20%, and a weaker one by over a factor of two. Each PAW file was tested on a few small radicals or free ions, against all-electron X2C in PySCF in the same functional, with the coupling's operator by our own code. Each isotope below has VASP's error in a for the worst test with s-like spin, and for the worst with pure p or d spin, whose a comes from polarisation alone, where there was such a test. Those errors are percentages of the all-electron HSE06 value, and a positive one lies on the side away from zero. With p or d spin, much of r²SCAN's and PBEsol's difference from HSE06 in a is this error in the core's treatment, so b and the atoms' spins compare the functionals more fairly. The field gradients weren't tested in that way. Quadrupole couplings of B, Zn, Ga, Ge and In may be somewhat off. Searching 61 defects again, with three times the random moves, found a lower state at 7 of their 183 stable charges (4%).", "definitions": "Couplings are for H = S·A·I, with the state's whole spin S, and include the sign of the isotope's magnetic moment. The isotropic part a is the contact term. The axial part b is half of the dipolar principal value of largest size, so an axial tensor has a + 2b along its axis and a − b across it. At g = 2, 28.0 MHz splits a line by 1 mT. Vzz is the electric field gradient's principal value of largest size, and η is |Vxx − Vyy|/|Vzz|. In the methods other than HSE06, b and Vzz are from the principal values whose axes lie nearest to HSE06's. An atom's spin is the net spin, in electrons, of all the space that is nearer to it than to any other atom, so a vacancy's is shared among its neighbours. The parts by angular momentum are those within its PAW sphere, which misses much of a diffuse orbital and can take in some of a neighbour's. Places are in Å from the defect's middle. They and the axes are in the Cartesian frame of the primitive cell below. A small v is a vacancy.", "structure_in_HSE06": {"in_words": "One N lies on a 3-fold site of O, with 3 Sn at 2.07 to 2.25 Å. A 3-fold site of O is empty, 2.49 Å from the N.", "atoms_as_element_x_y_z_spin": ["N 0.88 0.88 0.00 0.94", "Sn 0.15 0.15 1.79 -0.01", "Sn 0.15 0.15 -1.79 -0.01", "Sn 2.48 2.47 0.00 0.00", "Sn -2.53 -2.54 0.00 0.00", "O -1.37 -3.18 -1.54 0.00", "O -1.37 -3.18 1.54 0.00", "O -3.18 -1.39 1.54 0.00", "O -3.18 -1.39 -1.54 0.00", "O 1.45 -1.41 -1.58 0.01", "O 1.45 -1.41 1.58 0.01", "O -1.43 1.43 -1.58 0.01", "O -1.43 1.43 1.58 0.01"]}, "spin_on_all_atoms_by_element": {"HSE06": {"N": 0.94, "O": 0.09, "Sn": -0.03}, "DD-PBE0": {"N": 0.94, "O": 0.09, "Sn": -0.03}, "r²SCAN": {"N": 0.92, "O": 0.11, "Sn": -0.03}, "PBEsol": {"N": 0.84, "O": 0.19, "Sn": -0.03}}, "isotopes": {"¹⁴N": {"I": "1", "γ/2π_MHz/T": 3.078, "Q_barn": 0.02044, "natural_abundance_percent": 99.632, "tests_on_radicals": {"with s-like spin": {"all_electron_a_in_HSE06_MHz": 127, "VASP's_error_percent": {"HSE06": 2, "r²SCAN": 13, "PBEsol": 5}}, "with pure p spin": {"all_electron_a_in_HSE06_MHz": 26.2, "VASP's_error_percent": {"HSE06": 6, "r²SCAN": 67, "PBEsol": 22}}, "VASP's_error_in_b_in_HSE06_percent": 3}}, "¹¹⁹Sn": {"I": "1/2", "γ/2π_MHz/T": -15.966, "natural_abundance_percent": 8.59, "tests_on_radicals": {"with s-like spin": {"all_electron_a_in_HSE06_MHz": -4108, "VASP's_error_percent": {"HSE06": -2, "r²SCAN": -3, "PBEsol": 4}}, "with pure p spin": {"all_electron_a_in_HSE06_MHz": -1134, "VASP's_error_percent": {"HSE06": -9, "r²SCAN": -22, "PBEsol": 8}}, "VASP's_error_in_b_in_HSE06_percent": 0}}, "¹⁷O": {"I": "5/2", "γ/2π_MHz/T": -5.774, "Q_barn": -0.0256, "natural_abundance_percent": 0.038, "tests_on_radicals": {"with s-like spin": {"all_electron_a_in_HSE06_MHz": -275, "VASP's_error_percent": {"HSE06": 3, "r²SCAN": 15, "PBEsol": 6}}, "with pure p spin": {"all_electron_a_in_HSE06_MHz": -58.8, "VASP's_error_percent": {"HSE06": 5, "r²SCAN": 69, "PBEsol": 19}}, "VASP's_error_in_b_in_HSE06_percent": 2}}}, "about_the_shells": "No symmetry was imposed on the runs. The approximate point group has those of the crystal's operations that keep the nearby atoms within 0.07 Å (0.2 Å in a flexible network, if its bonds match), and the main spins and their couplings within 15%, in HSE06 or on a mesh if one was run. Spins and tensors are averaged over it, since the supercell and its k-point often have less symmetry than the defect. Where they split like nuclei by more than that, the group found is too low. A shell is the nuclei of one element that lie about as far from the defect's middle and whose principal values match within about 5% of the largest, by symmetry or by chance. Its values are their mean, and its place, neighbours and axis are those of one of them. Only the defect's own atoms, those with the most spin and the most strongly coupled are given, and none that lies nearly as close to the defect's image in the next cell. The values are for one frozen structure, whose spin can be gathered on fewer atoms than ESR finds. A real centre that hops or tunnels between like distortions shows their average, and one on another of the host's sites may differ.", "approximate_point_group": "C2v", "shells": [{"nucleus": "¹⁴N", "count": 1, "role": "the defect's own and the one with the most spin in HSE06", "place_Å": "0.88 0.88 0.00", "neighbours": "3 Sn at 2.07 to 2.25 Å", "spin_on_each_atom": {"HSE06": 0.942, "DD-PBE0": 0.94, "r²SCAN": 0.92, "PBEsol": 0.837}, "spin_in_its_sphere_in_HSE06": {"s": 0.024, "p": 0.604}, "isotropic_a_MHz": {"HSE06": 33.4, "DD-PBE0": 33.0, "r²SCAN": 61.4, "PBEsol": 23.6}, "core's_part_of_a_in_HSE06_MHz": -44.6, "axial_b_MHz": {"HSE06": 42.2, "DD-PBE0": 42.2, "r²SCAN": 41.9, "PBEsol": 37.3}, "principal_values_in_HSE06_MHz": [118, -9.16, -8.3], "axis_of_b_in_HSE06": "0.71 -0.71 0.00", "quadrupole_coupling_eQVzz/h_MHz": {"HSE06": 3.44, "DD-PBE0": 3.44, "r²SCAN": 3.27, "PBEsol": 2.5}, "η_in_HSE06": 0.06}, {"nucleus": "¹¹⁹Sn", "count": 2, "place_Å": "0.15 0.15 -1.79", "from_the_nearest_atom_with_the_most_spin_Å": 2.07, "neighbours": "4 O at 1.96 to 2.04 Å and 1 N at 2.07 Å", "spin_on_each_atom": {"HSE06": -0.011, "DD-PBE0": -0.011, "r²SCAN": -0.012, "PBEsol": -0.01}, "spin_in_its_sphere_in_HSE06": {"s": -0.009, "p": -0.011, "d": 0.003, "f": 0.005}, "isotropic_a_MHz": {"HSE06": 440, "DD-PBE0": 435, "r²SCAN": 450, "PBEsol": 424}, "axial_b_MHz": {"HSE06": 10.6, "DD-PBE0": 10.5, "r²SCAN": 11.2, "PBEsol": 8.05}, "principal_values_in_HSE06_MHz": [462, 430, 430], "axis_of_b_in_HSE06": "0.17 0.17 0.97"}, {"nucleus": "¹¹⁹Sn", "count": 1, "place_Å": "2.47 2.48 0.00", "from_the_nearest_atom_with_the_most_spin_Å": 2.25, "neighbours": "5 O at 2.03 to 2.06 Å and 1 N at 2.25 Å", "spin_on_each_atom": {"HSE06": -0.005, "DD-PBE0": -0.004, "r²SCAN": -0.005, "PBEsol": -0.004}, "spin_in_its_sphere_in_HSE06": {"s": -0.004, "p": -0.006, "d": -0.001, "f": 0.001}, "isotropic_a_MHz": {"HSE06": 149, "DD-PBE0": 148, "r²SCAN": 137, "PBEsol": 148}, "axial_b_MHz": {"HSE06": 6.22, "DD-PBE0": 6.15, "r²SCAN": 6.58, "PBEsol": 4.78}, "principal_values_in_HSE06_MHz": [162, 143, 143], "axis_of_b_in_HSE06": "0.71 0.71 0.00"}, {"nucleus": "¹⁷O", "count": 4, "place_Å": "-1.43 1.43 -1.58", "from_the_nearest_atom_with_the_most_spin_Å": 2.85, "neighbours": "3 Sn at 2.04 to 2.11 Å", "spin_on_each_atom": {"HSE06": 0.015, "DD-PBE0": 0.015, "r²SCAN": 0.017, "PBEsol": 0.026}, "spin_in_its_sphere_in_HSE06": {"p": 0.013}, "isotropic_a_MHz": {"HSE06": -1.61, "DD-PBE0": -1.57, "r²SCAN": -2.01, "PBEsol": 0.22}, "core's_part_of_a_in_HSE06_MHz": 2.1, "axial_b_MHz": {"HSE06": -3.37, "DD-PBE0": -3.38, "r²SCAN": -3.97, "PBEsol": -4.96}, "principal_values_in_HSE06_MHz": [-8.35, 2.26, 1.27], "axis_of_b_in_HSE06": "0.82 0.04 0.57", "quadrupole_coupling_eQVzz/h_MHz": {"HSE06": 6.54, "DD-PBE0": 6.52, "r²SCAN": 6.25, "PBEsol": 6.26}, "η_in_HSE06": 0.35}, {"nucleus": "¹⁷O", "count": 4, "place_Å": "3.32 1.50 1.60", "from_the_nearest_atom_with_the_most_spin_Å": 2.99, "neighbours": "3 Sn at 2.06 to 2.08 Å", "spin_on_each_atom": {"HSE06": 0.005, "DD-PBE0": 0.005, "r²SCAN": 0.006, "PBEsol": 0.012}, "spin_in_its_sphere_in_HSE06": {"p": 0.004}, "isotropic_a_MHz": {"HSE06": -0.09, "DD-PBE0": -0.09, "r²SCAN": -0.34, "PBEsol": -0.06}, "core's_part_of_a_in_HSE06_MHz": 0.72, "axial_b_MHz": {"HSE06": -1.34, "DD-PBE0": -1.34, "r²SCAN": -1.65, "PBEsol": -2.44}, "principal_values_in_HSE06_MHz": [-2.76, 1.38, 1.11], "axis_of_b_in_HSE06": "0.72 0.48 0.50", "quadrupole_coupling_eQVzz/h_MHz": {"HSE06": 6.34, "DD-PBE0": 6.32, "r²SCAN": 6.05, "PBEsol": 6.11}, "η_in_HSE06": 0.06}, {"nucleus": "¹⁷O", "count": 2, "place_Å": "3.86 -0.86 0.00", "from_the_nearest_atom_with_the_most_spin_Å": 3.45, "neighbours": "3 Sn at 2.04 to 2.07 Å", "spin_on_each_atom": {"HSE06": 0.003, "DD-PBE0": 0.003, "r²SCAN": 0.003, "PBEsol": 0.002}, "spin_in_its_sphere_in_HSE06": {"p": 0.002}, "isotropic_a_MHz": {"HSE06": 0.24, "DD-PBE0": 0.27, "r²SCAN": 0.36, "PBEsol": 0.65}, "core's_part_of_a_in_HSE06_MHz": 0.36, "axial_b_MHz": {"HSE06": -0.73, "DD-PBE0": -0.73, "r²SCAN": -0.81, "PBEsol": -0.59}, "principal_values_in_HSE06_MHz": [-1.22, 1.02, 0.92], "axis_of_b_in_HSE06": "0.79 -0.61 0.00", "quadrupole_coupling_eQVzz/h_MHz": {"HSE06": 6.51, "DD-PBE0": 6.5, "r²SCAN": 6.25, "PBEsol": 6.44}, "η_in_HSE06": 0.18}, {"nucleus": "¹⁷O", "count": 2, "place_Å": "1.01 1.02 3.32", "from_the_nearest_atom_with_the_most_spin_Å": 3.32, "neighbours": "3 Sn at 1.96 to 2.06 Å", "spin_on_each_atom": {"HSE06": -0.002, "DD-PBE0": -0.002, "r²SCAN": -0.002, "PBEsol": -0.002}, "spin_in_its_sphere_in_HSE06": {"p": -0.001}, "isotropic_a_MHz": {"HSE06": 0.82, "DD-PBE0": 0.79, "r²SCAN": 0.86, "PBEsol": 0.72}, "core's_part_of_a_in_HSE06_MHz": -0.24, "axial_b_MHz": {"HSE06": 0.1, "DD-PBE0": 0.1, "r²SCAN": 0.09, "PBEsol": 0.07}, "principal_values_in_HSE06_MHz": [1.01, 0.77, 0.67], "axis_of_b_in_HSE06": "0.53 0.53 0.67", "quadrupole_coupling_eQVzz/h_MHz": {"HSE06": 6.43, "DD-PBE0": 6.42, "r²SCAN": 6.15, "PBEsol": 6.32}, "η_in_HSE06": 0.13}, {"nucleus": "¹⁷O", "count": 2, "place_Å": "-0.86 -0.87 3.21", "from_the_nearest_atom_with_the_most_spin_Å": 4.05, "neighbours": "3 Sn at 2.02 to 2.09 Å", "spin_on_each_atom": {"HSE06": 0.001, "DD-PBE0": 0.001, "r²SCAN": 0.001, "PBEsol": 0.002}, "spin_in_its_sphere_in_HSE06": {"p": 0.001}, "isotropic_a_MHz": {"HSE06": -0.57, "DD-PBE0": -0.55, "r²SCAN": -0.64, "PBEsol": -0.45}, "core's_part_of_a_in_HSE06_MHz": 0.12, "axial_b_MHz": {"HSE06": 0.16, "DD-PBE0": 0.16, "r²SCAN": 0.2, "PBEsol": 0.27}, "principal_values_in_HSE06_MHz": [-0.78, -0.68, -0.25], "axis_of_b_in_HSE06": "0.49 0.49 0.72", "quadrupole_coupling_eQVzz/h_MHz": {"HSE06": 7.14, "DD-PBE0": 7.12, "r²SCAN": 6.87, "PBEsol": 6.95}, "η_in_HSE06": 0.21}], "agreement_between_methods": {"about": "Each is against HSE06. The overlap is 1 − Σ|s − s′|/Σ(|s| + |s′|) over all atoms, and is 1 where their spins are the same. The counts and the mean are over the shells above that have a principal value of 5 MHz or more in HSE06, and the mean is of the changes' sizes, in the principal value whose axis lies nearest to that of HSE06's largest. DD-PBE0 has nearly HSE06's share of exact exchange in this host, so their agreement is little test.", "DD-PBE0": {"overlap_of_the_atoms'_spins": 1.0, "shells_with_the_same_sign_of_a": "4 of 4", "same_strongest_shell": true, "mean_change_in_the_largest_principal_value_percent": 1}, "r²SCAN": {"overlap_of_the_atoms'_spins": 0.98, "shells_with_the_same_sign_of_a": "4 of 4", "same_strongest_shell": true, "mean_change_in_the_largest_principal_value_percent": 13}, "PBEsol": {"overlap_of_the_atoms'_spins": 0.9, "shells_with_the_same_sign_of_a": "3 of 4", "same_strongest_shell": true, "mean_change_in_the_largest_principal_value_percent": 10}}, "host_crystal": {"space_group": "P4_2/mnm", "primitive_cell_Å": ["0.0000 0.0000 3.2007", "4.7596 0.0000 0.0000", "0.0000 4.7596 0.0000"], "supercell_matrix": [[-2, 2, -1], [2, -1, -2], [-2, -2, 1]], "nearest_image_Å": 12.4}, "run_times": ["a rough start in PBEsol or PBEsol+U, an HSE06 relaxation, and the couplings in HSE06 and then in the three other methods, in VASP (119 atoms): 4,091 s on 16 vCPUs (AMD EPYC)."]}